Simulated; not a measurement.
{"formula": "Sc4MgRh5", "space_group": "P4/mmm", "property": "surface energy and work function", "of": {"face": "(1 0 0)", "terminations": ["Sc4Mg, with 5 Rh at 1.60 Å beneath it as cut", "5 Rh, with Sc4Mg at 1.60 Å beneath it as cut"]}, "method": {"name": "r²SCAN on a slab", "program": "dft", "known_error": "In our r²SCAN tests, work functions were 0.2 eV too low on average and up to 0.7 (37 faces of 16 crystals), and five elements' mean surface energies within 21% of measurement; compounds' are untested."}, "notes": ["The surface stress is rough: in our test on one face of a metal, it went from 0.8 to 1.9 N/m with the mesh and the thickness.", "The slab's two sides differ, so its energy and stress are their means, and any pair of numbers is in the order of the terminations.", "The slab is bare and stoichiometric. A learned potential (PET-OMat) chose its cut and starting positions, from which r²SCAN relaxed it, with its middle held. A reconstruction may have been missed, and no other thickness was tried."], "values": {"mean_surface_energy_J_per_m2": 2.33, "work_function_eV": [3.33, 4.05], "mean_tensile_surface_stress_averaged_over_directions_N_per_m": 0.6, "outer_atoms_move_out_from_slab_middle_A": [{"Sc": -0.04, "Mg": -0.05}, {"Rh": -0.24}]}, "structure": {"cell": {"a": 3.192, "c": 15.858}, "sites": [["Sc", "2g", 0, 0, 0.1933], ["Sc", "2g", 0, 0, 0.3978], ["Mg", "1a", 0, 0, 0], ["Rh", "1d", 0.5, 0.5, 0.5], ["Rh", "2h", 0.5, 0.5, 0.0981], ["Rh", "2h", 0.5, 0.5, 0.2982]], "relaxed_in": "r²SCAN", "starting_structure": "a calculated one from the Open Quantum Materials Database", "slab": {"atoms": 40, "thickness_A": 12.8, "surface_cell": {"a": 3.19, "b": 15.86, "gamma": 90.0}}}, "ground_state": {"method": "r²SCAN", "program": "dft", "energy_above_hull_meV_per_atom": 9, "magnetic_order": "none"}, "notes_on_the_results": {"notes": ["The cut breaks 31.6 Sc–Rh (2.72 to 2.80 Å), 9.9 Rh–Rh (3.19 Å), 7.9 Mg–Rh (2.74 Å), 7.9 Sc–Sc (3.19 Å) and 2.0 Mg–Mg (3.19 Å) bonds per nm², for the two new faces together."]}, "run_times": {"this_property": ["The learned potential PET-OMat, first guess at the structure, which DFT may not use (10 atoms): 8 s on 4 vCPUs (AMD EPYC).", "The learned potential PET-OMat, screening and relaxations of candidate slabs, 4 runs (at most 112 atoms): from 25 s (1 face) to 2.0 min (15 faces) on 16 vCPUs, summing to 3.4 min.", "r²SCAN relaxation in a fixed cell, 3 runs (cell with vacuum): from 23 s (10 atoms, 144 k-points, 4 steps) to 2.7 min (40 atoms, 36 k-points, 5 steps) on 16 vCPUs (Intel Xeon), summing to 5.6 min.", "r²SCAN single point (10 atoms, 289 k-points, cell with vacuum): 37 s on 4 vCPUs (Intel Xeon).", "r²SCAN single point, 5 runs: from 16 s (10 atoms, 1,428 k-points) to 1.9 min (40 atoms, 68 k-points, cell with vacuum) on 16 vCPUs (Intel Xeon), summing to 3.9 min.", "Together these used 3.5 vCPU-hours.", "These runs were for 3 cuts of its faces together."]}}